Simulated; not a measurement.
{"formula": "K4Be3O5", "space_group": "C2/c", "property": "effective masses", "method": {"name": "r²SCAN without spin–orbit coupling or phonons, as the bare bands' conductivity masses, averaged over each edge's carriers at 300 K", "program": "The DFT code and BoltzTraP2 26.3.1", "known_error": "We have no test on bands as narrow as its holes', whose masses depend strongly on the functional, and whose real carriers often hop as small polarons, while in our tests the electrons' masses of 12 semiconductors were 8% off HSE06's."}, "notes": ["A carrier's mass is the harmonic mean over directions.", "The distance to the next band is the least at one k-point, among the states within 0.1 eV of the edge.", "A density-of-states mass gives the effective density of states at 300 K, and can lie under the conductivity mass where a band isn't parabolic.", "Coordinates of k are in the reciprocal axes of the conventional cell.", "The remaining notes are on the crystal's structure and ground state.", "The gap in r²SCAN is typically 20 to 30% too narrow, by our tests."], "structure": {"cell": {"a": 10.28, "b": 7.214, "c": 10.733, "beta": 118.1}, "sites": [["K", "8f", 0.1659, 0.107, 0.0937], ["K", "8f", 0.1726, 0.4203, 0.5767], ["Be", "4e", 0, 0.2314, 0.25], ["Be", "4e", 0, 0.5197, 0.25], ["Be", "4e", 0, 0.8096, 0.25], ["O", "4e", 0, 0.021, 0.25], ["O", "8f", 0.052, 0.324, 0.8783], ["O", "8f", 0.1274, 0.3609, 0.2672]], "relaxed_in": "r²SCAN", "starting_structure": "a calculated one from the Materials Project"}, "values": {"electron_mass_mₑ": 0.52, "electron_masses_by_direction_mₑ": {"at 3° from a": 0.49, "at 3° from the normal to the ab plane": 0.51, "along b": 0.58}, "electron_density_of_states_mass_mₑ": 0.52, "effective_density_of_conduction_states_at_300_K_per_cm3": 9.4e+18, "conduction_bottom_at": "Γ", "distance_to_the_next_conduction_band_eV": 1.59, "hole_mass_mₑ": 17, "hole_masses_by_direction_mₑ": {"at 3° from the normal to the ab plane": 9.8, "at 3° from a": 22, "along b": 35}, "hole_density_of_states_mass_mₑ": 15, "effective_density_of_valence_states_at_300_K_per_cm3": 1.5e+21, "valence_top_at": "near k = (0.51, 0, −0.72)", "distance_to_the_next_valence_band_eV": 0.0}, "ground_state": {"method": "r²SCAN", "program": "dft", "energy_above_hull_meV_per_atom": 0, "magnetic_order": "none"}, "run_times": {"this_property": ["r²SCAN single point with band energies, 5 runs (24 atoms, 40 k-points): from 16 s (bands at 55 k-points) to 35 s (bands at 320 k-points) on 16 vCPUs (AMD EPYC), summing to 1.9 min.", "r²SCAN single point with band energies (24 atoms, 40 k-points, bands at 1 k-point): 16 s on 4 vCPUs (AMD EPYC).", "BoltzTraP2, band interpolation and Boltzmann transport (24 atoms, 11 bands, 434 irreducible k-points): 8 s on 4 vCPUs (AMD EPYC).", "Together these used 31 vCPU-minutes."]}}